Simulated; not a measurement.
{"formula": "WTe2", "space_group": "P6_3/mmc", "property": "point defect", "of": {"defect": "interstitial Te"}, "method": {"name": "r²SCAN+rVV10 supercell at one k-point, searched from several starting structures in PBEsol, corrected for its size, and set against HSE06's band edges", "program": "VASP 6.6.1, with our DFT code for the band edges and the permittivity, and pydefect 0.10.1 for the correction", "known_error": "This sort of defect wasn't checked systematically, but donors' levels deeper than 0.1 eV were 0.4 eV from measured ones on average, and anion vacancies' 0.6 eV; formation energies were 0.5 eV off for Schottky and Frenkel pairs, nearly all in halides, and a like calculation of neutral oxygen vacancies was 0.8 eV off."}, "notes": ["Charges from +2 to −2 were calculated, in a supercell of 54 atoms whose images lie 10.6 Å apart. There, at one mean-value k-point, away from Γ, VASP relaxed 21 defect structures with PBEsol, and then, with r²SCAN+rVV10, the best at each charge that the defect held. A relaxation stops, often at its first step in the second functional, once it is predicted to gain under 4 meV more in the first or 8 meV in the second, and that gain is counted. One that runs out of steps may have up to 50 meV left. The size correction (after Kumagai and Oba) uses a static permittivity of 8.3 to 18.5 by axis.", "Each charge's spin was chosen at a k-point that splits degenerate levels, and in PBEsol unless another came close there, so a higher one may be the true one. Only the nearest neighbours are listed, so longer bonds may be left out.", "The remaining notes are on the crystal's structure and ground state.", "A real form can lie above another if it is made at high pressure or temperature. DFT can also misrank two forms, as r²SCAN puts rutile above anatase, and hcp Co above bcc.", "Without spin–orbit coupling, a narrow gap in r²SCAN+rVV10 of a compound of Sb, Te, Hg or Tl can be too wide as well as too narrow.", "With spin–orbit coupling a gap in r²SCAN+rVV10 is usually too narrow, so it needn't be nearer the real one than the gap without."], "caution": "Some of these results are doubtful; see the notes after them.", "structure": {"cell": {"a": 3.539, "c": 14.212}, "sites": [["W", "2c", "1/3", "2/3", 0.25], ["Te", "4f", "1/3", "2/3", 0.6234]], "relaxed_in": "r²SCAN+rVV10", "starting_structure": "a calculated one from the Materials Project"}, "values": {"stable_charges": null, "transition_levels": null, "formation_energy_with_fermi_level_at_valence_band_top_eV": null, "formation_energy_with_fermi_level_in_mid_gap_eV": null}, "ground_state": {"method": "r²SCAN+rVV10", "program": "our DFT code", "energy_above_hull_meV_per_atom": 30, "magnetic_order": "none"}, "notes_on_the_results": {"notes": ["The band edges are HSE06's, by our DFT code, 1.2 eV apart. Aligned by the mean electrostatic potential, HSE06's valence-band top lies 0.16 eV below r²SCAN+rVV10's, and its conduction-band bottom 0.11 eV above r²SCAN+rVV10's, whose gap is 0.97 eV with the supercell's settings. These values leave out spin–orbit coupling, which narrows the ground state's gap by 0.19 eV. Unless it is said below, a deep level stays put while those edges move, so its depth changes by that edge's shift.", "The defect's levels aren't settled, since at a charge of 0 the whole cell rearranged. Started from the same rearrangement, the perfect supercell gains nothing that matters in PBEsol, so the rearrangement is the defect's own, and reaches too far for this cell.", "The study goes on without counting those runs of the defect, so none of the numbers below is settled. As the Fermi level rises through the gap, the defect's charge goes from +2 to +1, then 0, then −2. (+2/+1) lies 0.17 eV above the valence-band top and 1.07 eV below the conduction-band bottom. (+1/0) lies 0.46 eV above the valence-band top and 0.78 eV below the conduction-band bottom. (0/−2) lies 1.23 eV above the valence-band top and 0.01 eV below the conduction-band bottom. It takes more than one electron at once (negative U), and there the charge −1 lies 0.15 eV higher.", "At a charge of −2, it has 6 Te at 2.95 Å. At a charge of 0, it has 2 Te at 2.51 to 3.06 Å, and one Te atom has moved 1.0 Å away from it. At a charge of +1, with one unpaired electron and 33% of the atoms' spin on one Te, it has 3 Te at 2.59 to 2.97 Å, and one Te atom has moved 0.9 Å away from it. At a charge of +2, it has 3 Te at 2.64 to 2.87 Å, and one Te atom has moved 0.9 Å away from it.", "Formation energy, not settled: 4.20 eV with the Fermi level in mid-gap (3.56 eV at the valence-band top and 4.17 eV at the conduction-band bottom), under the conditions of growth that favour the defect most, with a chemical potential, counted from the element at 0 K, of 0.00 eV for Te, in equilibrium with elemental Te. Under the conditions that favour it least, it costs 0.13 eV more.", "At a charge of +1 the defect can capture an electron from the conduction-band bottom, which frees 0.78 eV. Its luminescence isn't settled, since its levels aren't, so these numbers are only for information. The atoms then move, by 6.6 amu^½ Å in mass-weighted distance, and give 0.14 eV to phonons, so the emission peaks at 0.64 eV. By the forces that set off that motion, the phonons' mean energy is 17 meV, and so the Huang–Rhys factor is 8.1. That makes the band 0.12 eV wide at half its height in the cold, and 0.20 eV at 300 K. The two states' parabolas cross 0.73 eV up, which is the classical barrier to capture without light. Any error in HSE06's gap passes into these energies.", "At a charge of +2 and 0 at least one starting structure didn't settle, or rearranged the whole cell, and is left out. That near the valence-band top, and at so high a charge, (+2/+1) may not lie in the gap at all, given the error of the correction for the cell's size. That near the conduction-band bottom, and at so high a charge, (0/−2) may not lie in the gap at all, given the error of the correction for the cell's size.", "These further numbers aren't settled. Another state at a charge of 0 isn't counted, since the whole cell rearranged. If it is counted, then by r²SCAN+rVV10's own states, at +2, +1, 0, −1 and −2, (+1/0) lies 0.23 eV above the valence-band top. The formation energy in mid-gap is then 3.96 eV, under the conditions of growth that favour the defect most.", "The remaining notes are on the crystal's structure and ground state.", "The crystal lies 30 meV per atom above another structure of this formula, one from the Materials Project in space group Pmn2_1."]}, "run_times": {"this_property": ["Our DFT code, r²SCAN single point, 2 runs (6 atoms): 4 s (98 k-points) and 4 s (363 k-points) on 4 vCPUs (AMD EPYC 9R45).", "Our DFT code, r²SCAN single point with band energies, 4 runs (6 atoms): from 4 s (98 k-points, bands at 24 k-points) to 9 s (128 k-points, bands at 4 k-points) on 4 vCPUs, summing to 25 s.", "Our DFT code, HSE06 single point with band energies (6 atoms, 128 k-points, bands at 2 k-points): 77 s on 16 vCPUs (Intel Xeon).", "Our DFT code, r²SCAN DFPT Γ-point phonons, permittivity and Born charges with their ground state (6 atoms, 243 k-points, further k-points of its own for the field's response): 71 s on 4 vCPUs (AMD EPYC 9R45).", "pydefect, finite-size charge corrections, 18 runs: 2 to 3 s each on 4 vCPUs (Intel Xeon), summing to 37 s.", "Its runs, timed or not, include those on the perfect crystal, and any on an element, but not those behind its hull of competing phases."]}}